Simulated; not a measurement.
{"formula": "Rb3Nb(O2)4", "space_group": "I-42m", "property": "band gap under pressure", "method": {"name": "r²SCAN, from cells of slightly less and more volume with the shape and atoms relaxed, at 0 K", "program": "dft", "known_error": "In our tests of r²SCAN on nine mostly stiff crystals without moments, the gap's dE/d ln V was on average 1.0 eV from the measured one and its dE/dP 7 meV per GPa, though a soft crystal's error per GPa can be many times that."}, "notes": ["The remaining notes are on the crystal's structure and ground state.", "In a wide-gap oxide of Ti, V, Nb, Ta, Mo or W, the gap in r²SCAN is typically 0 to 15% below the measured edge of absorption, by our tests."], "caution": "Some of these results are doubtful; see the notes after them.", "structure": {"cell": {"a": 7.1, "c": 7.961}, "sites": [["Rb", "2a", 0, 0, 0], ["Rb", "4d", 0, 0.5, 0.25], ["Nb", "2b", 0, 0, 0.5], ["O", "8i", 0.1353, 0.1353, 0.3149], ["O", "8i", 0.2045, 0.2045, 0.4795]], "relaxed_in": "r²SCAN", "starting_structure": "a calculated one from the Materials Project"}, "values": {"gap_slope_with_pressure_meV_per_GPa": 18.3, "gap_slope_with_log_volume_eV": -0.61, "least_direct_gap_slope_with_log_volume_eV": -0.94, "hydrostatic_bulk_modulus_GPa": 33.1}, "ground_state": {"method": "r²SCAN", "program": "dft", "energy_above_hull_meV_per_atom": 79, "band_gap_eV": 3.33, "magnetic_order": "none"}, "notes_on_the_results": {"notes": ["With 2% less and more volume (steps of 0.02 in ln V), and the shape and atoms relaxed, the pressure changes by +0.70 and −0.62 GPa, which is a bulk modulus of 33.1 GPa. Each 1% of volume changes a by 0.24% and c by 0.52%.", "The r²SCAN gap changes by +12 meV when squeezed and by −12 meV when stretched, so dE/d ln V is −0.61 eV and dE/dP is 18.3 meV per GPa.", "The least direct gap changes by +19 meV when squeezed and by −18 meV when stretched, so its dE/d ln V is −0.94 eV and its dE/dP is 28.4 meV per GPa.", "A slope of under 1 eV in the volume is within the method's error, so even its sign is unsure."]}, "run_times": {"this_property": ["r²SCAN relaxation in a fixed cell, 5 runs (12 atoms, 192 k-points): from 8 s (1 step) to 11 s (4 steps) on 16 vCPUs (AMD EPYC), summing to 49 s.", "r²SCAN single point with band energies, 3 runs (12 atoms, 75 k-points, bands at 37 k-points): 14 to 16 s each on 4 vCPUs (AMD EPYC), summing to 45 s.", "Together these used 16 vCPU-minutes."]}}